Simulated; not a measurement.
{"formula": "CuFeAsO6", "space_group": "C2/c", "property": "effective masses", "method": {"name": "r²SCAN+U without spin–orbit coupling or phonons, as the bare bands' conductivity masses, averaged over each edge's carriers at 300 K", "program": "The DFT code and BoltzTraP2 26.3.1", "known_error": "We have no test on magnets, whose masses depend strongly on the functional and the U."}, "notes": ["A carrier's mass is the harmonic mean over directions.", "The distance to the next band is the least at one k-point, among the states within 0.1 eV of the edge.", "The moments are held in their order, which a real crystal may have lost at 300 K. Another order, even of nearly the same energy, can halve or double a heavy mass.", "These masses can depend strongly on the U, and with the same U two codes differed by a quarter in one of our tests. Real carriers in such a crystal may hop as small polarons, which are left out.", "The remaining notes are on the crystal's structure and ground state.", "r²SCAN binds monovalent Cu in oxides too weakly against divalent Cu and the metal, by about 0.1 eV for each Cu atom in our test against measurement. So it makes Cu₂O unstable against CuO and Cu, though the real one is stable.", "r²SCAN+U can choose the wrong magnetic order, or give one to a crystal that really has none."], "caution": "Some of these results are doubtful; see the notes after them.", "values": {"electron_mass_mₑ": 2.4, "electron_masses_by_direction_mₑ": {"at 21° from [101]": 1.9, "along b": 2.1, "at 11° from [10−1]": 4.7}, "electron_density_of_states_mass_mₑ": 2.4, "effective_density_of_conduction_states_at_300_K_per_cm3": 9.5e+19, "distance_to_the_next_conduction_band_of_its_spin_eV": 0.14, "hole_mass_mₑ": 2.4, "hole_masses_by_direction_mₑ": {"at 10° from [10−1]": 1.7, "along b": 2.0, "at 23° from [101]": 6.1}, "hole_density_of_states_mass_mₑ": 2.6, "effective_density_of_valence_states_at_300_K_per_cm3": 1e+20, "distance_to_the_next_valence_band_of_its_spin_eV": 0.08}, "structure": {"cell": {"a": 4.893, "b": 8.159, "c": 8.883, "beta": 96.01}, "sites": [["Cu", "4a", 0, 0, 0], ["Fe", "4e", 0, 0.3303, 0.25], ["As", "4e", 0, 0.663, 0.25], ["O", "8f", 0.117, 0.4958, 0.1374], ["O", "8f", 0.1599, 0.185, 0.6351], ["O", "8f", 0.1684, 0.172, 0.1348]], "relaxed_in": "r²SCAN+U (U = 2.5 eV on Fe)", "starting_structure": "a calculated one from the Alexandria database"}, "ground_state": {"method": "r²SCAN+U", "program": "dft", "energy_above_hull_meV_per_atom": 137, "magnetic_order": "antiferromagnetic", "kind_of_order_is_decided_in_this_method": false}, "notes_on_the_results": {"notes": ["HSE06 puts a band edge in another valley, so the masses may differ from these.", "The gap of these bands, 0.52 eV, is well under HSE06's, 2.16, but HSE06 can overstate the gaps of such compounds, so either may be the nearer.", "The real crystal may be a metal, without these band edges.", "The magnetic cell is twice as large as the crystal's primitive cell. That folds the bands, so the next band can be the same one, brought from another wavevector.", "The remaining notes are on the crystal's structure and ground state.", "The crystal's relaxation began in space group P-31c with 18 atoms in the primitive cell, and didn't keep that symmetry.", "The magnetic order is undecided, since the order that was lowest in rougher runs has no final run on this structure.", "The pattern of the opposed spins is in doubt, since the order that was lowest in rougher runs seems to lack a change of structure by which the ground state gained.", "The crystal has moments on Cu, which has no U, and in our tests on such compounds the gap in r²SCAN+U was typically a third of HSE06's."]}, "run_times": {"this_property": ["r²SCAN+U single point with band energies, 5 runs (36 atoms, 108 k-points, spin-polarised): from 40 s (bands at 53 k-points) to 3.1 min (bands at 320 k-points) on 16 vCPUs (AMD EPYC), summing to 11 min.", "BoltzTraP2, band interpolation and Boltzmann transport (36 atoms, 12 bands, 560 irreducible k-points): 8 s on 4 vCPUs (AMD EPYC).", "Together these used 2.9 vCPU-hours."]}}